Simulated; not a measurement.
{"formula": "Sc2TiAuN", "space_group": "P4/mmm", "property": "electric field gradients and quadrupole couplings", "method": {"name": "r²SCAN", "program": "dft", "known_error": "These runs use's own PAW data, which differ from the ground state's."}, "notes": ["The gradients are for atoms at rest. Vzz is the tensor's principal value of largest size. A coupling is the size of eQVzz/h, for the isotope's tabulated quadrupole moment Q (Stone, IAEA, INDC(NDS)-0833, 2021).", "Spin–orbit coupling is left out, which can move the gradients at and beside Au. In our tests it moved some heavy elements' by next to nothing, and Bi's in Bi₂Se₃ by over half."], "caution": "Some of these results are doubtful; see the notes after them.", "structure": {"cell": {"a": 4.369, "c": 4.133}, "sites": [["Sc", "2e", 0, 0.5, 0.5], ["Ti", "1a", 0, 0, 0], ["Au", "1c", 0.5, 0.5, 0], ["N", "1b", 0, 0, 0.5]], "relaxed_in": "r²SCAN", "starting_structure": "a calculated one from the Alexandria database"}, "values": {"sites": {"Sc": {"Vzz_1e21_V_per_m2": -5.89, "asymmetry": 0.39, "isotope": "45Sc", "quadrupole_coupling_size_MHz": 31.3, "highest_NQR_line_MHz": 6.61}, "Ti": {"Vzz_1e21_V_per_m2": -10.1, "asymmetry": 0.0, "isotope": "49Ti", "quadrupole_coupling_size_MHz": 60.5, "highest_NQR_line_MHz": 13.0}, "Au": {"Vzz_1e21_V_per_m2": 5.54, "asymmetry": 0.0, "Vzz_axis": "along c", "isotope": "197Au", "quadrupole_coupling_size_MHz": 73.3, "highest_NQR_line_MHz": 36.7}, "N": {"Vzz_1e21_V_per_m2": -0.45, "asymmetry": 0.0, "isotope": "14N", "quadrupole_coupling_size_MHz": 0.223, "highest_NQR_line_MHz": 0.167}}}, "ground_state": {"method": "r²SCAN", "program": "dft", "energy_above_hull_meV_per_atom": 42, "magnetic_order": "none"}, "notes_on_the_results": {"notes": ["By Löwdin's projections in the DFT code, Au's d orbitals hold 9.53 electrons, and dxy + dx²−y² − (dxz + dyz)/2 − dz² is −0.02, with z along the axis of Vzz. These counts move charge from anions to cations, so they compare only between sites with like neighbours, and to about 0.03 electron. A positive imbalance makes Vzz more positive, but uneven p orbitals, which aren't counted, often outweigh it.", "The gradient at Au is less sure than the known error says. Those of linear gold(I) were 11 to 38% too small, and those of square-planar gold(III) up to 1.9 mm/s off, most of all where the measured one is near zero.", "At Sc, Ti and N, a coarser mesh of k-points may change the gradient by up to a quarter, or by 0.04 × 10²¹ V/m² where it is small."]}, "run_times": {"this_property": ["r²SCAN single point with electric field gradients (5 atoms, 4,732 k-points): 89 s on 4 vCPUs (Intel Xeon).", "r²SCAN single point with electric field gradients on a coarser k-mesh as a check (5 atoms, 2,420 k-points): 10 s on 4 vCPUs (Intel Xeon).", "r²SCAN single point (5 atoms, 1,024 k-points): 10 s on 4 vCPUs (AMD EPYC).", "Together these used 7.3 vCPU-minutes."]}}